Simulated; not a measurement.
{"formula": "TiMnAl", "space_group": "Amm2", "property": "magnetocrystalline anisotropy and orbital moments", "method": {"name": "r²SCAN with spin–orbit coupling, in the projected form, by second variation, summed by tetrahedra, without the spins' canting", "program": "dft", "known_error": "On 20 ferromagnetic metals in our tests, given their measured structures and orders, it had the measured easy direction for 16 and the anisotropy constant within a factor of two for 10, but another order can reverse its sign. r²SCAN has no unique form for spins that can tilt. On 60 random magnets with small cells, in the DFT code but with smearing, older PAW data and coarser k-meshes, the spin–orbit part in its multicollinear form, which we trust less, differed from the projected form's by a median of 21%, and had the other sign for 6."}, "notes": ["The anisotropy is for 0 K, and includes the dipolar energy. We haven't tested the orbital moments against measurements.", "The remaining notes are on the crystal's structure and ground state.", "r²SCAN can give a metal moments that are too large, or that the real one lacks, and can choose the wrong order.", "r²SCAN's large moments on Mn made several metals' volumes over 5% too large in our tests."], "caution": "Some of these results are doubtful; see the notes after them.", "structure": {"cell": {"a": 8.218, "b": 5.045, "c": 8.785}, "sites": [["Ti", "4c", 0.1797, 0, 0], ["Ti", "4c", 0.3098, 0, 0.3364], ["Mn", "2a", 0, 0, 0.4971], ["Mn", "2b", 0.5, 0, 0.8383], ["Mn", "4d", 0, 0.2356, 0.2546], ["Al", "4c", 0.2435, 0, 0.6739], ["Al", "4e", 0.5, 0.244, 0.0824]], "relaxed_in": "r²SCAN", "starting_structure": "a calculated one from the Materials Project"}, "values": {"anisotropy_constant_MJ_per_m3": 0.016, "anisotropy_energy_meV_per_magnetic_atom": 0.0044, "easy_axis": "[0 1 −0.82]", "hard_axis": "[0 1 0.40]", "direction_is_clear_of_the_k_point_error": false, "spin_magnetisation_T": 0.16, "orbital_moments_μB": {"spins along [0 1 −0.82]": {"Ti1": -0.014, "Ti2": -0.013, "Mn1": 0.005, "Mn2": 0.013, "Mn3": 0.008}, "spins along a": {"Ti1": -0.009, "Ti2": -0.013, "Mn1": 0.006, "Mn2": 0.018, "Mn3": 0.009}}}, "ground_state": {"method": "r²SCAN", "program": "dft", "energy_above_hull_meV_per_atom": 56, "magnetic_order": "ferrimagnetic", "kind_of_order_is_decided_in_this_method": false}, "notes_on_the_results": {"notes": ["In the calculated order, spins are opposed in all of the Mn3–Mn3 pairs at 2.38 Å and in half of the Mn1–Mn3 pairs at 2.44 Å. An element's sites are numbered as they come in the structure. The real crystal's pattern can be another.", "Spin–orbit coupling is added to the collinear state by second variation. In r²SCAN the spin moments within atomic spheres are Ti1 −0.70; Ti2 −0.76; Mn1 2.93; Mn2 3.06; Mn3 2.98 and −2.85 μB. The magnetic atoms are taken to be those of Mn1, Mn2 and Mn3.", "The easiest direction comes out as [0 1 −0.82]. Spins along a cost 0.0044 meV per magnetic atom more, and along [0 1 0.40], the hardest, 0.0687. The barrier between the first two is K = 0.0155 MJ/m³, to within about 0.0249 from the k-points and how they are summed. K is too near its error, so which direction is easier isn't settled. The order has less symmetry than the crystal, and these directions are for one of its domains.", "In meV per magnetic atom, the energy along a less that along [0 1 −0.82] is made of −0.0236 from spin–orbit coupling in second variation with smearing, +0.0008 from removing the smearing and +0.0273 from the dipolar fields between the atoms (without a sample's shape). Half the change in each element's spin–orbit energy is Ti −0.0017, Mn −0.0192, Al −0.0020. That splits what two elements cause together equally between them, and would add up to the first part if second order were exact.", "Orbital moments are means over a site's atoms, projected on orthogonalised (Löwdin) atomic orbitals, in second variation, and positive where parallel to the atom's spin.", "The anisotropy field 2|K|/M would be 0.240 T and the hardness 0.86, but no field, magnetic hardness or energy product is given as a value, since K's sign isn't settled.", "The dipolar part is summed over the spin density of the run without spin–orbit coupling. It leaves out each atom's field on itself, taking an atom to be all the points that lie nearest to it. With touching spheres as the atoms, it would be +0.0247 meV per magnetic atom, in place of +0.0273.", "In its projected form, r²SCAN sees the spin density only along the direction that is being tested, so a tilt of the spins away from that direction has no exchange field. Symmetry lets the spins cant when they lie along some of these directions. The projected form leaves out the energy of that canting, which can exceed the whole anisotropy, and reverse its sign.", "The finest k-mesh has 2,048 points. The directions' energies are summed on it by tetrahedra, which have no smearing but converge more slowly with the k-mesh. The density, the spin and orbital moments and the elements' shares have a Gaussian smearing of 0.1 eV. The PAW data and the cutoff, of 528 eV, are the defaults of the DFT code.", "The remaining notes are on the crystal's structure and ground state.", "The magnetic order is undecided, since the lowest states are too close to rank with confidence.", "In its magnetic order, a distortion strains the crystal by up to 1.0% and shifts atoms by up to 0.03 Å, which is averaged out in the structure that is given."]}, "run_times": {"this_property": ["r²SCAN single point (12 atoms, 256 k-points, spin-polarised): 2.1 min on 8 vCPUs (Intel Xeon).", "NumPy and SciPy, dipolar sum over the spin density: 10 s on 8 vCPUs (Intel Xeon).", "r²SCAN single point with force-theorem magnetic anisotropy, continued from the converged state (12 atoms, 256 k-points, 2,048-point k-mesh for the non-self-consistent bands, spin-polarised): 21 min on 8 vCPUs (Intel Xeon).", "Together these used 3.2 vCPU-hours."]}}